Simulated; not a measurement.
{"formula": "LaRu2C2", "space_group": "Fddd", "property": "Bader charges", "method": {"name": "r²SCAN, with Bader's analysis of the density", "program": "our DFT code", "known_error": "In our tests on over 100 crystals, our DFT code's and VASP's mean charges of an element differed by 0.01 e in the median, and by about 0.3 e at most, in perchlorates, where our DFT code's match a calculation with all the electrons."}, "notes": ["A Bader charge is not an oxidation state: in a salt it's usually smaller, and in an alloy it also counts how the atoms share the space.", "Our own script averages the atoms' charges, and gives any maximum of the density on a bond between two like atoms of a non-metal or metalloid to those atoms.", "Electrons between the atoms, as in an electride, count as an atom's unless the density has a maximum there."], "structure": {"origin_choice": 2, "cell": {"a": 6.325, "b": 9.115, "c": 9.791}, "sites": [["La", "8a", 0.125, 0.125, 0.125], ["Ru", "16g", 0.125, 0.125, 0.4894], ["C", "16f", 0.125, 0.4438, 0.125]], "relaxed_in": "r²SCAN", "starting_structure": "a calculated one, made by putting other elements into a structure from the Materials Project or the Crystallography Open Database and relaxing it with the learned potential PET-OMat"}, "values": {"mean_charges_e": {"La": 1.51, "Ru": 0.26, "C": -1.01}, "mean_basin_volumes_Å3": {"La": 19.9, "Ru": 14.8, "C": 10.6}}, "ground_state": {"method": "r²SCAN", "program": "our DFT code", "energy_above_hull_meV_per_atom": 40, "magnetic_order": "none"}, "run_times": {"this_property": ["Our DFT code, r²SCAN single point with Bader charges (10 atoms, 9×9×9 k-mesh): 29 s on 4 vCPUs (AMD EPYC)."]}}